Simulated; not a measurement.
{"formula": "CsCdAuS2", "space_group": "Cmme", "property": "relaxed structure and ground state", "method": {"name": "revPBE", "program": "dft", "in_general": "The crystal is relaxed with density functional theory in a plane-wave PAW code, using revPBE, a GGA functional, with spin. DFT starts from a learned potential's guess (PET-MAD or PET-OMat) where that lies near the starting structure, and from the starting structure too where the guess goes far. A few collinear magnetic orders are tried wherever a moment survives, and the relaxation keeps the starting symmetry unless such an order lowers it. All this is at 0 K, for perfectly ordered crystals, without zero-point energy, spin–orbit coupling, a Hubbard U or long-range dispersion forces."}, "values": {"volume_Å3_per_atom": 32.41, "density_g_per_cm3": 5.19, "formation_energy_eV_per_atom": -0.728, "band_gap_eV": 2.06, "least_direct_gap_eV": 2.42, "magnetic_order": "none"}, "structure": {"cell": {"a": 7.049, "b": 14.561, "c": 6.315}, "sites": [["Cs", "4g", 0, 0.25, 0.2664], ["Cd", "4a", 0.25, 0, 0], ["Au", "4d", 0, 0, 0.5], ["S", "8m", 0, 0.0998, 0.791]], "relaxed_in": "revPBE", "starting_structure": "a measured one from the Crystallography Open Database", "before_relaxation": {"space_group": "Cmme", "cell": {"a": 6.583, "b": 14.055, "c": 6.037}, "sites": [["Cs", "4g", 0, 0.25, 0.2719], ["Cd", "4a", 0.25, 0, 0], ["Au", "4d", 0, 0, 0.5], ["S", "8m", 0, 0.1087, 0.7881]]}}, "measured": ["Measured at an unlisted temperature: a = 6.583 Å, b = 14.055 Å and c = 6.037 Å (Chemistry - A European Journal, 1998; COD 1510375). The relaxed volume is 16.0% larger. In the measured cell, the relaxed fractional coordinates put every atom within 0.13 Å of its measured place."], "notes_on_the_results": {"notes": ["Relaxed CsCdAuS₂: space group Cmme, 10 atoms in the primitive cell, 32.41 Å³ per atom, 5.19 g/cm³", "Neighbours: Cs has 8 S (2 at 3.71, 2 at 3.97 and 4 at 4.16 Å) and 2 Au at 3.93 Å [CsS₈ cube]. Cd has 4 S at 2.64 Å [CdS₄ tetrahedron, angles 96 to 120°]. Au has 2 S at 2.34 Å (180° apart). S has 1 Au at 2.34 Å, 2 Cd at 2.64 Å and 4 Cs (1 at 3.71, 1 at 3.97 and 2 at 4.16 Å). The shortest Cd–Cd distance is 3.52 Å, Au–Au 3.52 Å and Cd–Au 3.62 Å.", "Formation energy: −0.728 eV per atom, from bcc Cs (space group Im-3m), hcp Cd (space group P6_3/mmc), fcc Au (space group Fm-3m) and orthorhombic S₈ (space group Fddd).", "Magnetism: no moments survive from a start with parallel spins.", "Band gap (revPBE): 2.06 eV, indirect, from the zone-boundary point k = (0, 1, 0.5) to Γ. The least direct gap is 2.42 eV, at Γ. Here k is in the reciprocal axes of the conventional cell."]}, "run_times": {"this_calculation": ["revPBE single point, 2 runs (10 atoms): 7 s (36 k-points, spin-polarised) and 16 s (128 k-points) on 4 vCPUs.", "revPBE relaxation (10 atoms, 36 k-points, 6 steps): 18 s on 4 vCPUs (Intel Xeon).", "revPBE single point with band energies, 3 runs (10 atoms, 36 k-points): from 12 s (bands at 10 k-points) to 22 s (bands at 51 k-points) on 4 vCPUs (Intel Xeon), summing to 47 s.", "Together these used 5.9 vCPU-minutes."]}}